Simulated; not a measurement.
{"formula": "FeB4O7", "space_group": "P2_1/m", "property": "surface energy and band edges", "of": {"face": "(1 0 -1)", "termination": "O, with B at 0.84 Å beneath it as cut"}, "method": {"name": "r²SCAN+U (U = 2.5 eV on Fe) on a slab", "program": "dft", "known_error": "Magnets with a gap are untested, and on ten faces of other crystals ionisation energies were on average 0.8 eV too low in r²SCAN and 0.4 eV off in HSE06, and up to 1.7 and 1.1 too low. No slab in those tests had a U."}, "notes": ["The slab was started in the crystal's magnetic order, and no other was tried at the face.", "The moments are sizes, for each element's outermost atoms, however deep those lie. Each is within a sphere whose radius is about 0.4 of its atom's shortest bond, so a change in that bond at the face changes the value by that alone.", "The cut isn't flat, but goes round some atoms.", "The cut breaks 11.7 B–O (1.57 Å) bonds per nm², for the two new faces together.", "The slab is bare and stoichiometric. A learned potential (PET-OMat) chose its cut and starting positions, from which r²SCAN+U relaxed it, with its middle held. A reconstruction may have been missed.", "The remaining notes are on the crystal's structure and ground state.", "In our tests on oxides, the gap in r²SCAN with a U missed measured ones by 0.5 eV on average, and was about as often too wide as too narrow.", "r²SCAN+U can choose the wrong magnetic order, or give one to a crystal that really has none.", "With a U, an order of the d orbitals can distort a crystal far more than it really does."], "caution": "Some of these results are doubtful; see the notes after them.", "structure": {"cell": {"a": 6.322, "b": 5.188, "c": 6.362, "beta": 117.66}, "sites": [["Fe", "2e", 0.2276, 0.25, 0.2258], ["B", "2e", 0.6847, 0.25, 0.9213], ["B", "2e", 0.9188, 0.25, 0.6817], ["B", "4f", 0.296, 0.5002, 0.7056], ["O", "2e", 0.1922, 0.25, 0.756], ["O", "2e", 0.7569, 0.25, 0.1924], ["O", "2e", 0.913, 0.25, 0.9104], ["O", "4f", 0.1913, 0.5228, 0.452], ["O", "4f", 0.4488, 0.5233, 0.1874]], "relaxed_in": "r²SCAN+U (U = 2.5 eV on Fe)", "starting_structure": "a calculated one from the Materials Project", "slab": {"atoms": 144, "thickness_A": 16.3, "surface_cell": {"a": 6.57, "b": 10.38, "gamma": 90.0}}}, "values": {"surface_energy_J_per_m2": 0.89, "ionisation_energy_eV": 8.23, "electron_affinity_eV": 5.04, "gap_at_face_eV": 3.19, "tensile_surface_stress_averaged_over_directions_N_per_m": 2.8, "outer_atoms_move_out_from_slab_middle_A": {"O": 0.07}, "moment_within_spheres_of_topmost_atoms_μB": {"Fe": 3.4}, "their_moment_within_spheres_in_the_crystal_μB": {"Fe": 3.45}}, "ground_state": {"method": "r²SCAN+U", "program": "dft", "energy_above_hull_meV_per_atom": 7, "magnetic_order": "antiferromagnetic"}, "notes_on_the_results": {"notes": ["A calculation of the band edges in HSE06 failed.", "In the slab's middle, the orbitals that have a U started from the crystal's own filling. Near its faces they went on from a thinner slab's, which had started from that too. The free atoms were slightly shaken. Some or all of the outer Fe ions ended in another filling than the crystal's. The outer ions' other fillings weren't searched, and one may lie lower.", "The remaining notes are on the crystal's structure and ground state.", "The crystal's structure is within 0.1 Å of space group Cmcm.", "The crystal's relaxation began in space group Cmcm with 24 atoms in the primitive cell, and didn't keep that symmetry."]}, "run_times": {"this_property": ["The learned potential PET-OMat, first guess at the structure, which DFT may not use (48 atoms): 12 s on 4 vCPUs (Intel Xeon).", "The learned potential PET-OMat, screening and relaxations of candidate slabs, 5 runs: from 9 s (at most 96 atoms) to 15 min (at most 200 atoms, 8 faces) on 16 vCPUs, summing to 29 min.", "r²SCAN+U relaxation in a fixed cell, 7 runs (spin-polarised): from 76 s (48 atoms, 32 k-points, 6 steps) to 16 min (96 atoms, 6 k-points, cell with vacuum, 20 steps) on 16 vCPUs (AMD EPYC), summing to 37 min.", "r²SCAN+U relaxation in a fixed cell (192 atoms, 4 k-points, spin-polarised, cell with vacuum, 7 steps): 12 min on 32 vCPUs (AMD EPYC).", "r²SCAN+U single point, 10 runs (spin-polarised): from 24 s (48 atoms, 40 k-points) to 2.5 min (192 atoms, 4 k-points, cell with vacuum) on 16 vCPUs (AMD EPYC), summing to 11 min.", "r²SCAN+U single point with band energies, 4 runs (spin-polarised): from 13 s (48 atoms, 18 k-points, bands at 1 k-point) to 4.4 min (144 atoms, 8 k-points, bands at 17 k-points, cell with vacuum) on 16 vCPUs (AMD EPYC), summing to 8.9 min.", "HSE06 single point with band energies (48 atoms, 18 k-points, bands at 1 k-point, spin-polarised): 1.8 min on 16 vCPUs (AMD EPYC).", "HSE06 single point, with its SCF unconverged, 3 runs (96 atoms, 4 k-points, spin-polarised, cell with vacuum): 14 to 28 min each on 16 vCPUs (AMD EPYC), summing to 59 min.", "HSE06 single point, unfinished (96 atoms, 4 k-points, spin-polarised, cell with vacuum): 15 h on 16 vCPUs (AMD EPYC).", "Together these used 286 vCPU-hours.", "These runs were for 3 cuts of its faces together."]}}